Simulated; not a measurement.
{"formula": "La5Pt2O12", "space_group": "C2/m", "property": "surface energy and work function", "of": {"face": "(0 0 1)", "terminations": ["La, with 2 O at 0.48 Å beneath it as cut", "LaO2, with 2 O at 0.63 Å beneath it as cut"]}, "method": {"name": "r²SCAN on a slab", "program": "dft", "known_error": "In our r²SCAN tests on four faces of Fe and Ni, work functions were 0.25 to 1.0 eV too low, and Fe's mean surface energy matched measurement; other magnets' are untested."}, "notes": ["The slab was started in the crystal's magnetic order, and no other was tried at the face.", "The surface stress is rough: in our test on one face of a metal, it went from 0.8 to 1.9 N/m with the mesh and the thickness.", "The cut breaks 15.0 La–O (2.47 to 2.55 Å) bonds per nm², for the two new faces together.", "The slab's two sides differ, so its energy and stress are their means, and any pair of numbers is in the order of the terminations.", "The slab is bare and stoichiometric. A learned potential (PET-OMat) chose its cut and starting positions, from which r²SCAN relaxed it, with its middle held. A reconstruction may have been missed, and no other thickness was tried.", "The values leave out spin–orbit coupling.", "The remaining notes are on the crystal's structure and ground state.", "Without a U, r²SCAN can turn an insulating oxide or halide with moments into a metal.", "r²SCAN can give a metal moments that are too large, or that the real one lacks, and can choose the wrong order."], "caution": "The crystal's structure or ground state is in some doubt; see the notes after the results.", "structure": {"cell": {"a": 13.006, "b": 6.159, "c": 7.675, "beta": 107.09}, "sites": [["La", "2a", 0, 0, 0], ["La", "4i", 0.3049, 0, 0.1425], ["La", "4i", 0.3043, 0, 0.6627], ["Pt", "4h", 0, 0.2467, 0.5], ["O", "4i", 0.0001, 0, 0.3329], ["O", "4i", 0.4992, 0, 0.6687], ["O", "8j", 0.153, 0.2472, 0.0763], ["O", "8j", 0.1606, 0.2602, 0.5805]], "relaxed_in": "r²SCAN", "starting_structure": "a calculated one from the Alexandria database", "slab": {"atoms": 38, "thickness_A": 14.7, "surface_cell": {"a": 6.16, "b": 7.2, "gamma": 115.3}}}, "values": {"mean_surface_energy_J_per_m2": 0.98, "work_function_eV": [2.34, 4.59], "mean_tensile_surface_stress_averaged_over_directions_N_per_m": 0.3, "outer_atoms_move_out_from_slab_middle_A": [{"La": -0.13}, {"La": -0.19, "O": -0.01}]}, "ground_state": {"method": "r²SCAN", "program": "dft", "energy_above_hull_meV_per_atom": 0, "magnetic_order": "ferromagnetic", "kind_of_order_is_decided_in_this_method": false}, "notes_on_the_results": {"notes": ["The remaining notes are on the crystal's structure and ground state.", "The magnetic order is undecided, since the lowest states are too close to rank with confidence.", "Spin–orbit coupling takes the ground state's density of states at the Fermi level from 0.30 to 0.42 per eV per atom."]}, "run_times": {"this_property": ["The learned potential PET-OMat, first guess at the structure, which DFT may not use (19 atoms): 11 s on 4 vCPUs (AMD EPYC).", "The learned potential PET-OMat, screening and relaxations of candidate slabs, 3 runs (at most 96 atoms): from 2.4 min (1 face) to 6.5 min (14 faces) on 16 vCPUs (AMD EPYC), summing to 12 min.", "r²SCAN relaxation in a fixed cell, 3 runs (spin-polarised, cell with vacuum): from 53 s (38 atoms, 30 k-points, 4 steps) to 4.2 min (76 atoms, 18 k-points, 6 steps) on 16 vCPUs (AMD EPYC), summing to 7.0 min.", "r²SCAN single point, 6 runs (spin-polarised): from 66 s (38 atoms, 72 k-points, cell with vacuum) to 7.2 min (76 atoms, 40 k-points, cell with vacuum) on 16 vCPUs (AMD EPYC), summing to 17 min.", "Together these used 9.7 vCPU-hours.", "These runs were for 3 cuts of its faces together."]}}